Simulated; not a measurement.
{"material": "amorphous Si₆₁K₃₀Mg₉ oxide", "nominal_atomic_percent": {"K": 12.2, "Mg": 3.66, "O": 59.35, "Si": 24.8}, "how_its_cells_were_made": "The learned potential PET-MAD-S 1.6 cooled 6 melts of about 99 atoms (starting temperature 3300 to 4200 K) at 74 to 93 K/ps, with its pressure corrected to DFT's, to 45% of their starting temperature, and then to 300 K in a few ps. VASP, in r²SCAN+rVV10 without spin, then relaxed each glass's atoms and volume at 0 K. Springs kept the hot anions from pairing. So fast a quench leaves more disorder than a real glass has, and the composition may really crystallise or unmix.", "cell": "Number 6 of 6. One cell's values scatter about the glass's.", "atoms_in_the_cell": {"K": 12, "Mg": 4, "O": 58, "Si": 24}, "structure": {"method": "A learned potential's quench, last relaxed in r²SCAN+rVV10 by our DFT code.", "cubic_cell_side_angstrom": 11.804, "positions_angstrom": {"K": [[7.83, 7.14, 5.64], [9.71, 8.6, 8.68], [1.35, 5.44, 8.73], [10.09, 6.32, 11.42], [6.21, 2.06, 9.03], [4.62, 4.27, 2.04], [10.15, 4.31, 2.97], [0.39, 1.87, 7.07], [9.89, 0.44, 3.85], [10.97, 10.66, 0.7], [11.51, 2.41, 11.54], [4.96, 7.03, 11.28]], "Mg": [[9.34, 8.04, 3.1], [1.04, 10.54, 6.0], [3.55, 3.85, 10.87], [7.56, 11.12, 11.33]], "O": [[1.46, 8.53, 5.3], [1.27, 0.61, 9.51], [2.56, 4.34, 0.63], [4.88, 11.19, 6.85], [6.23, 8.96, 7.07], [7.0, 1.71, 1.4], [6.79, 7.34, 9.1], [11.63, 10.31, 4.51], [5.43, 9.32, 2.31], [11.67, 4.72, 0.73], [5.54, 3.67, 11.23], [10.91, 7.72, 4.13], [0.53, 9.96, 10.25], [5.14, 2.02, 3.25], [0.13, 10.75, 7.71], [6.59, 11.66, 3.17], [8.24, 3.15, 11.53], [0.83, 8.18, 0.32], [2.57, 8.27, 10.22], [7.51, 10.15, 1.35], [3.56, 1.3, 10.86], [3.69, 7.87, 3.84], [3.6, 1.24, 8.25], [5.48, 6.73, 2.31], [9.68, 8.5, 1.27], [3.8, 8.92, 6.19], [7.33, 7.54, 0.68], [3.32, 8.07, 1.34], [1.73, 3.93, 5.54], [2.32, 0.11, 6.2], [8.72, 5.94, 8.0], [2.61, 10.35, 8.71], [4.67, 6.92, 7.71], [4.73, 0.37, 1.23], [2.58, 2.06, 3.92], [2.86, 6.32, 5.64], [5.78, 9.87, 4.65], [8.43, 9.42, 10.87], [2.15, 3.05, 9.64], [8.02, 9.28, 3.72], [4.88, 9.05, 9.34], [5.93, 0.05, 10.65], [7.01, 5.0, 1.16], [3.9, 5.34, 9.66], [11.71, 2.28, 4.59], [0.03, 7.38, 9.7], [3.69, 10.52, 11.17], [8.14, 6.45, 3.05], [7.58, 5.3, 10.42], [4.43, 1.7, 5.82], [4.16, 4.04, 4.64], [1.55, 6.32, 2.09], [1.15, 8.86, 2.74], [6.19, 4.88, 8.24], [9.66, 2.08, 1.8], [1.16, 3.97, 2.9], [8.91, 0.63, 11.53], [3.76, 4.49, 7.19]], "Si": [[7.07, 6.46, 1.88], [4.08, 2.38, 4.41], [8.53, 1.83, 0.73], [4.51, 8.05, 2.48], [3.45, 9.58, 9.87], [5.88, 0.94, 2.24], [1.71, 7.83, 1.63], [1.27, 4.81, 1.47], [8.28, 8.9, 0.59], [0.94, 8.36, 10.52], [4.62, 5.37, 8.26], [7.02, 4.21, 11.52], [5.19, 9.8, 6.08], [1.06, 10.86, 8.98], [2.96, 7.89, 5.26], [5.63, 8.09, 8.29], [0.25, 8.82, 4.11], [2.63, 1.55, 9.53], [4.55, 0.1, 11.43], [3.73, 0.54, 6.76], [1.24, 3.0, 4.19], [7.44, 5.81, 8.88], [3.13, 4.73, 5.72], [6.72, 10.01, 3.13]]}}, "density": {"method": "The volume that VASP's r²SCAN+rVV10 gave after the learned potential's quench.", "known_error": "It was 4% from the measured density (root mean square) in 45 oxide glasses and dense films.", "caution": "Some of these results are doubtful; see the notes after them.", "g_per_cm3": 2.19, "notes_on_the_results": {"caution": ["In this cell, 9% of the volume lies over 2.2 Å from any atom, where another cell of this glass has 3%. Such holes can put the density, the conductivity and the dielectric constants far under a dense film's."]}}, "thermal_conductivity": {"method": "Calculated by the harmonic theory of Allen and Feldman, in r²SCAN+rVV10 without spin, by our plane-wave PAW DFT code. That relaxed the cell's atoms again at its volume, to 0.003 eV/Å, and found its force constants by perturbation theory, at 500 eV and Γ. They were interpolated to 4×4×4 wavevectors, with the long-ranged forces of the Born charges. A mode's diffusivity sums its couplings to the others by the heat flux, and we gave that sum's delta function a Gaussian's standard deviation of 1.3 meV, which is four spacings of the lower half of the modes. The modes have Bose–Einstein statistics, and the structure is frozen at every temperature. Anharmonicity, the long free paths of sound waves, any electrons' heat and a film's interfaces are left out.", "known_error": "It usually reads low, and it failed its check on films. For about 55 bulk oxide glasses at room temperature, it gave a median 0.8 of the measured value, and 0.65 to 1.1 for eight in ten. About a quarter of those were measured as diffusivities, which we multiplied by our own heat capacities. For 19 oxide and nitride films the median was 0.8 too, but that range was 0.5 to 1.6, and it predicted the changes between one laboratory's films no better than assuming none. In–Zn and In–Ga–Zn oxides read 0.45 to 0.75, and no oxide of Hf or Zr could be checked. Other temperatures are nearly unchecked, and the cold values can be much lower still, as Si₃N₄'s was at 100 K.", "cautions": ["Some of these results are doubtful; see the notes after them."], "at_300_k_w_per_m_k": 0.577, "along_x_y_and_z_at_300_k_w_per_m_k": [0.397, 0.682, 0.652], "by_temperature_w_per_m_k": {"100 K": 0.33, "150 K": 0.427, "200 K": 0.493, "250 K": 0.541, "300 K": 0.577, "400 K": 0.626, "500 K": 0.658, "600 K": 0.679}, "notes_on_the_results": {"cautions": ["In this cell, some interpolated modes away from Γ are imaginary, and are left out."]}}, "dielectric_response": {"method": "Perturbation theory in r²SCAN+rVV10 by our DFT code, on a shifted 2×2×2 mesh, with the ions' part from the harmonic modes at Γ. One soft mode can dominate that part in a cell.", "known_error": "These weren't themselves checked against measurements. In 356 oxide cells both constants were a median 2% above those of a method in VASP, whose static constant erred by about 25% against measured oxides. That one was 1.6 to 1.8 times too high for five of nine films with much La or Zr, and only 0.4 to 0.6 of the four highest measured constants, those of Nb₂O₅, SrTa₂O₆, LaLuO₃ and a bismuth borate.", "electronic_dielectric_constant": 2.13, "static_dielectric_constant": 5.63, "mean_born_charges_e": {"K": 1.15, "Mg": 1.81, "O": -1.6, "Si": 2.99}}, "run_times": ["r²SCAN+rVV10 relaxation, perturbation theory with a field and Allen–Feldman sums in our DFT code (98 atoms): 567 s on 16 vCPUs (AMD EPYC)."]}